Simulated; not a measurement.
{"defect": "a vacancy of O", "passivant": "S", "place": "1.1 Å into the amorphous HfO₂ from interface 1, monolayer MoS₂ under amorphous HfO₂", "stack": "amorphous HfO₂ on monolayer MoS₂", "series": ["the passivants of one O vacancy (at O160, a vacancy of O) in a stack of amorphous HfO₂ on monolayer MoS₂, by the passivant"], "model": "The clean cell has 198 atoms and is 12.7 × 11.0 Å in the plane. It repeats 6 Å of monolayer MoS₂ and 13 Å of amorphous HfO₂, with no vacuum. The periodic stack alternates unstrained monolayer MoS₂ with amorphous HfO₂, whose outermost O atoms are 11 Å apart, across van der Waals gaps. One S atom has a weak bond of 2.9 Å to an exposed Hf. The oxide's faces have 2.9 hydroxyl groups per nm². The oxide was melted and quenched alone, between flat walls, on the learned potential NEP89, and then annealed on the learned potential PET-MAD, while a restraint kept the film from polarising along the normal. This one was chosen from 8 that r²SCAN+rVV10 relaxed, by their energies, gaps, built-in fields and odd coordinations. r²SCAN+rVV10 aged it by keeping whichever of 252 local disturbances lowered it without ordering the glass further, and relaxed its atoms and its period. It is one model of many possible local structures.", "method": "Plane-wave PAW DFT in our DFT code, with waves that fade out about a cutoff of 510 eV and end at 561, the one k-point (¼, ¼, ¼) and 0.01 eV of Gaussian smearing. The meta-GGA r²SCAN and the screened hybrid HSE06 each relaxed all the atoms, at a fixed lattice. In this stack r²SCAN has rVV10 and HSE06 has D3(BJ), and the others have no dispersion. In the model that corrects for periodic images, the sheet has its bulk crystal's permittivities over one layer's spacing, and a further 0.6 Å of vacuum, with smoothed edges, parts it from the insulator on each side. That width was fitted to the far atoms' potentials in 58 charged states of such stacks with glasses, and in five with h-BN. The learned potential PET-MAD, which knows no charge, relaxed 58 starts of the bare defect and 42 with the passivant, and proposed their forms. Rough neutral single points, and then the relaxed states' orbitals, suggested which charges could be stable with the Fermi level between about -0.8 and 3.7 eV on HSE06's scale below. No charge past ±4 was tried, nor past ±2 in a cell that differs from the clean one only by an O atom or an added H. This case is an exception, as its search went on to +6. r²SCAN relaxed the likeliest forms, and any that were built by rule, with the charge +2, +1 or 0 when bare and +6, +5, +4, +3, +2, +1 or 0 with the passivant. In each charge that the bare defect or the passivated one held, it also relaxed any new form among the lowest two that another learned potential found from those forms and 32 or more distortions. For the bare and the passivated defect that search had two rounds, whose starts and forms are counted together, repeats included. The second had more and other distortions, and handed up to twice as many forms to r²SCAN. HSE06 relaxed the lowest of them, and further starts. Each charge's lowest state was then solved again with a free spin and a search for lower electronic states. A charge counts only if it stays at the defect, and its periodic images are removed by this study's own solution of Komsa and Pasquarello's model for layered dielectrics. The single points are only of the charges that HSE06 holds. So small a cell can't show a shallow level. A layer's band edges are calculated apart, in the same functional on a k-mesh, and lined up by the potential at its inner atoms. They are the bulk material's, and lack a thin layer's confinement, though a monolayer's are those of the lone sheet. A crystal's have r²SCAN's shift from spin–orbit coupling, which nothing else has, and a glass's lie in the tails of its bands. No energy has vibrations or temperature.", "known_errors": "Against 10 measured activation energies of H₂'s reaction with dangling bonds and of the H's loss, with zero-point terms, HSE06 was 0.35 eV off on average (16% of their size). That missed our marks, but beat predicting no change between like cases. The others' mean misses were: HISS 0.36 eV (17%), r²SCAN 0.39 eV (18%). At the Si and Ge of a channel, its barriers counted from H₂ in the gas were on average 0.33 eV too low (21%), and its energies to free an H atom 0.48 eV too high (18%). Some of the measured barriers count from H₂ dissolved in the oxide, which could move that first error by 0.1 eV (6%) either way. Those are all in Si, SiGe, SiC or SiO₂, and no other material's, passivant's or step's energy was checked. r²SCAN's anharmonic X–H stretches were on average 2.6% from 12 measured ones, some of them on free surfaces. That failed our check, as it did no better between like cases than predicting no change. Against 10 measured levels of dangling bonds at Si and SiC under SiO₂, HSE06 was 0.58 eV off on average (28% of the gap). That failed our check, as it did no better between like cases than predicting no change. On Si its +1/0 levels were on average 0.31 eV too low (28%), and its 0/−1 levels 0.13 eV too high (12%). On SiC those of a C adatom over a second-layer C, which may not be the measured centre, were 2.01 eV too high (62%). Against 46 measured levels of main-group defects in bulk crystals, placed in the middle of such stacks' channels, HSE06 gave a value for 43, and was 0.13 eV off on average (7% of the gap). That missed our marks, but beat predicting no change between like cases. Against 24 measured levels of transition metals placed likewise, HSE06 was 0.18 eV off on average (13% of the gap). That passed our check. Against 9 measured levels in insulators, which are less surely assigned, HSE06 gave a value for 7, and was 0.54 eV off on average (8% of the insulator's calculated gap), mostly too low. That missed our marks, but beat predicting no change between like cases. Against 36 measured valence offsets at insulators, HSE06 was 0.73 eV off on average (36% of their size), mostly too low. That missed our marks, but beat predicting no change between like cases. HSE06's isotropic hyperfine couplings were a median of 22% from 9 measured ones. That missed our marks, but beat predicting no change between like cases. A 4×4 k-mesh moved r²SCAN's formation energies of seven defects by up to 0.03 eV (about 1%) in a stack on Si that is 12 Å wide, and a Si vacancy's by 0.18 eV (about 5%) in one of 11 Å. The search for forms had one round unless the method says two, and it can miss a lower one, above all in a glass. After one round, a harder search put some charge over 0.1 eV lower in r²SCAN in 18 of 70 random defects, by 0.55 eV on average (19% of those formation energies) and up to 1.3. After two, a third round did so in 8 of 50 others, by 0.47 eV on average (23% of those formation energies) and up to 1.0. A state with fewer than two unpaired electrons had our DFT code's light search for lower electronic states, and its standard one lowered none of 180 such states. In 139 defects, VASP's r²SCAN levels on the same structures differed by 0.02 eV on average (0.8% of the first layer's HSE06 gap). In 73 cases drawn at random, a wider search from another seed found a passivated form over 0.1 eV lower in r²SCAN for 21, by up to 3.44 eV (74% of its binding energy). In 69 cases, VASP's r²SCAN binding energy on the same structures differed by 0.03 eV on average (0.5%).", "notes": ["In HSE06's charge +6 the passivant has left the vacancy's neighbours, and bonds only to O190, O166 and O128. That charge's energies and levels are those of the open vacancy with the passivant beside it.", "Where a charge has rebonded, that goes into its binding and reaction energies too.", "Bare: In HSE06's charge +2 every held start rebonded, so that the defect left the site at which it was made, or spread into the glass. A level to a charge that stayed includes that rearrangement, which needn't be undone when the carrier returns.", "Bare: In HSE06's charge 0 a neighbouring S has moved into the vacant site and left its own, which makes another defect. So a level between such a charge and another joins two different defects.", "Bare: In HSE06's charge 0 the whole sheet has slid along the film, as only so small a cell allows. That is in its energy.", "Bare: No vacancy was annealed. An ionic glass can close up around an ionised one, so charge +2 may reach lower forms, which would raise its levels. In two bulk cells of amorphous IGZO, anneals gained 0.5 to 0.9 eV, though much of that may have been the glass's own ageing.", "Bare: The defect may have further levels in its own layer's wider gap, since a charge whose orbital lies in the bands of monolayer MoS₂ can't be kept on it here.", "Bare: At a level outside the gap of monolayer MoS₂, one of the two charges would in time give its carrier to those bands. It stays at the defect here, since this thin cell's gap is wider or its own atoms hold it.", "With the passivant: In HSE06 these atoms have left their sites in the clean stack, by up to 1.9 Å: in charge +6, Hf69, Hf75, O98 and O190; in charge +5 and +4, S199, Hf69 and Hf75. The energies and levels of such a charge include that rearrangement.", "With the passivant: In charge +6 and +2 the atoms ended in different forms in HSE06 and r²SCAN, so part of their difference is one of structure.", "With the passivant: In HSE06's charge +6 and +2 the stack has rebonded well beyond the defect, and an atom over 5 Å away has moved by over 1 Å. Its energy and levels include that rearrangement.", "With the passivant: In HSE06's charge +2 and +1 the whole sheet has slid along the film, as only so small a cell allows. That is in its energy.", "With the passivant: The defect may have further levels in its own layer's wider gap, since a charge whose orbital lies in the bands of monolayer MoS₂ can't be kept on it here.", "Bare: In HSE06's charge 0 the atoms that have moved or rebonded reach nearly or right across the cell, so that form may need its own periodic images. "], "conventions": "Edges, levels and orbitals count from each functional's own valence edge of monolayer MoS₂, where that layer comes nearest to the bare defect. A built-in field makes that edge vary with depth, which moves any energy that changes the charge. A binding energy is what it takes to remove the passivant, and a reaction energy is negative where passivation gives energy off. A solid element has its r²SCAN structure, a dense k-mesh, and no spin unless it's Cr, Mn, Fe, Co or Ni. An energy at an edge or at mid-gap has the Fermi level there in monolayer MoS₂, and each defect in its lowest held charge. Atoms keep their numbers in the clean stack, added ones follow those, and z runs across the layers. Each near atom is at its periodic image nearest the defect, so a bond may cross the cell's edge. An IAO charge is an atom's charge in our DFT code's intrinsic atomic orbitals.", "band_edges_eV": {"HSE06": {"monolayer MoS₂": {"valence": 0.0, "conduction": 2.12}, "amorphous HfO₂": {"valence": -0.83, "conduction": 4.73}}, "HISS": {"monolayer MoS₂": {"valence": 0.0, "conduction": 2.14}, "amorphous HfO₂": {"valence": -1.26, "conduction": 5.1}}, "TASK": {"monolayer MoS₂": {"valence": 0.0, "conduction": 1.76}, "amorphous HfO₂": {"valence": -0.36, "conduction": 4.95}}, "r²SCAN": {"monolayer MoS₂": {"valence": 0.0, "conduction": 1.73}, "amorphous HfO₂": {"valence": -0.42, "conduction": 3.99}}}, "binding_energy_eV": {"against a free S atom": {"with both in charge +2": {"HSE06": 2.23, "HISS": 1.34, "r²SCAN": 2.12}, "with both in charge 0": {"HSE06": 6.38, "r²SCAN": 5.74}, "at the valence edge": {"r²SCAN": 3.48}, "at mid-gap": {"HSE06": 2.23, "HISS": 1.34, "r²SCAN": 2.12}, "at the conduction edge": {"HSE06": 4.09, "HISS": 3.11, "r²SCAN": 3.85}}}, "reaction_energy_at_mid-gap_eV": {"exchanging atoms with orthorhombic S₈": {"HISS": 1.35, "r²SCAN": 0.94}, "from H₂S, giving off H₂": {"HSE06": 1.05, "HISS": 1.85, "r²SCAN": 1.12}}, "effect on the gap of monolayer MoS₂": {"bare, it has the charge +2 across the gap, as a fixed charge or an ionised donor; with the passivant, it has a deep level in the gap, but in charge +6 the passivant has left the vacancy, though the search didn't reach charge +8, which may be lower": ["HSE06", "HISS", "TASK", "r²SCAN"]}, "lowest_held_charges_as_the_Fermi_level_rises_through_that_gap": {"bare": {"HSE06": ["+2"], "HISS": ["+2"], "TASK": ["+2"], "r²SCAN": ["+2"]}, "passivated": {"HSE06": ["+6", "+2", "0"], "HISS": ["+6", "+2", "0"], "TASK": ["+6", "+2", "0"], "r²SCAN": ["+6", "+2", "0"]}}, "charge_transition_levels_eV": {"bare": {"+2/0": {"HSE06": 3.26, "TASK": 2.93, "r²SCAN": 2.67}}, "passivated": {"+6/+2": {"HSE06": 0.83, "HISS": 0.93, "TASK": 0.53, "r²SCAN": 0.34}, "+5/+4, which are never the lowest together in HSE06": {"HSE06": 0.29, "HISS": 0.31, "TASK": 0.24, "r²SCAN": 0.04}, "+4/+2, which are never the lowest together in HSE06": {"HSE06": 0.69, "HISS": 0.86, "TASK": 0.25, "r²SCAN": 0.24}, "+2/+1, which are never the lowest together in HSE06": {"HSE06": 1.59, "HISS": 1.68, "TASK": 1.53, "r²SCAN": 1.16}, "+2/0": {"HSE06": 1.19, "HISS": 1.26, "TASK": 1.14, "r²SCAN": 0.86}, "+1/0, which are never the lowest together in HSE06": {"HSE06": 0.78, "TASK": 0.75, "r²SCAN": 0.56}}}, "agreement_of_the_functionals": {"spread_of_the_binding_energy_at_mid-gap": "0.89 eV, or 40% of HSE06's binding energy", "all_give_the_reaction_with_the_elements_one_sign": true}, "bare_at_mid-gap_in_HSE06": [{"charge": "+2", "net_spin_moment_mu_B": 0, "atoms": [{"atom": "Hf69", "bonds_angstrom": {"O129": 1.959, "O190": 2.096, "O95": 2.114, "O124": 2.138, "O178": 2.187, "O166": 2.296}, "iao_charge": 1.61, "iao_charge_in_the_clean_stack": 1.56}, {"atom": "Hf75", "bonds_angstrom": {"O128": 1.949, "O166": 2.024, "O143": 2.033, "O95": 2.09, "O139": 2.105, "O132": 2.694}, "iao_charge": 1.52, "iao_charge_in_the_clean_stack": 1.46}, {"atom": "Hf52", "bonds_angstrom": {"O186": 2.05, "O174": 2.057, "O108": 2.079, "O168": 2.123, "O143": 2.133, "O159": 2.182}, "iao_charge": 1.58, "iao_charge_in_the_clean_stack": 1.61}, {"atom": "O95", "bonds_angstrom": {"Hf75": 2.09, "Hf69": 2.114, "Hf77": 2.18}, "bond_angles_degrees": [102.2, 107.4, 144.3], "iao_charge": -0.8, "iao_charge_in_the_clean_stack": -0.81}, {"atom": "Hf74", "bonds_angstrom": {"O99": 1.935, "O139": 1.972, "O144": 2.049, "O162": 2.068, "O98": 2.107}, "iao_charge": 1.55, "iao_charge_in_the_clean_stack": 1.54}, {"atom": "O143", "bonds_angstrom": {"Hf75": 2.033, "Hf67": 2.112, "Hf52": 2.133}, "bond_angles_degrees": [101.4, 121.4, 137.1], "iao_charge": -0.79, "iao_charge_in_the_clean_stack": -0.79}], "distances_across_the_defect_angstrom": {"Hf69–Hf75": 3.39}, "new_bonds_angstrom": {"Hf52–O143": 2.13, "Hf69–O95": 2.11, "Hf75–O132": 2.69}, "broken_bonds_angstrom": {"Hf52–O95": 3.86, "Hf74–O143": 3.5}, "largest_move_of_a_host_atom_angstrom": {"within 5 Å": 1.63, "beyond": 0.58}, "included_correction_for_periodic_images_eV": 0.22}], "passivated_in_HSE06": [{"charge": "+6", "net_spin_moment_mu_B": 0, "atoms": [{"atom": "S199", "bonds_angstrom": {"O190": 1.452, "O166": 1.592, "O128": 1.599}, "bond_angles_degrees": [90.9, 105.8, 111.4], "iao_charge": 1.66}, {"atom": "Hf53", "bonds_angstrom": {"O183": 1.948, "O120": 2.083, "O110": 2.113, "O124": 2.155, "O155": 2.179, "O121": 2.304}, "iao_charge": 1.64, "iao_charge_in_the_clean_stack": 1.6}, {"atom": "O157", "bonds_angstrom": {"Hf73": 1.987, "Hf60": 2.042, "Hf93": 2.162}, "bond_angles_degrees": [98.7, 105.3, 153.2], "iao_charge": -0.72, "iao_charge_in_the_clean_stack": -0.81}, {"atom": "Hf59", "bonds_angstrom": {"O99": 1.969, "O113": 2.04, "O167": 2.09, "O120": 2.112, "O132": 2.2, "O180": 2.21}, "iao_charge": 1.54, "iao_charge_in_the_clean_stack": 1.55}, {"atom": "O155", "bonds_angstrom": {"H191": 0.973, "Hf53": 2.179, "Hf70": 2.312}, "bond_angles_degrees": [103.1, 107.3, 149.4], "iao_charge": -0.82, "iao_charge_in_the_clean_stack": -0.85}, {"atom": "Hf63", "bonds_angstrom": {"O116": 1.997, "O141": 2.04, "O178": 2.043, "O138": 2.083, "O98": 2.09}, "iao_charge_in_the_clean_stack": 1.53}, {"atom": "O190", "bonds_angstrom": {"S199": 1.452, "Hf89": 2.209}, "bond_angles_degrees": [129.8], "iao_charge": -0.77, "iao_charge_in_the_clean_stack": -0.79}, {"atom": "Hf67", "bonds_angstrom": {"O175": 1.931, "O174": 2.012, "O113": 2.052, "O143": 2.108, "O182": 2.154, "O132": 2.353}, "iao_charge": 1.51, "iao_charge_in_the_clean_stack": 1.52}], "new_bonds_angstrom": {"S13–Hf74": 3.19, "S39–Hf73": 3.02, "Hf52–O143": 2.24, "Hf53–O121": 2.3, "Hf69–O95": 2.01, "Hf69–O105": 1.98, "Hf69–O110": 2.17, "Hf73–O137": 2.21, "Hf74–O138": 2.06, "Hf75–O99": 1.97, "Hf75–O132": 2.13, "Hf92–O145": 2.32, "O128–S199": 1.6, "O166–S199": 1.59, "O190–S199": 1.45}, "broken_bonds_angstrom": {"Hf53–O157": 3.47, "Hf59–O155": 3.05, "Hf63–O190": 3.77, "Hf67–O144": 3.31, "Hf69–O166": 3.75, "Hf69–O190": 4.25, "Hf73–O105": 3.55, "Hf73–O141": 3.71, "Hf74–O99": 3.74, "Hf74–O143": 3.78, "Hf75–O95": 3.61, "Hf92–O98": 3.41, "Hf92–O174": 3.09, "Hf94–O144": 3.27}, "largest_move_of_a_host_atom_angstrom": {"within 5 Å": 1.91, "beyond": 1.42}, "included_correction_for_periodic_images_eV": 1.83}, {"charge": "+5", "net_spin_moment_mu_B": 1, "atoms": [{"atom": "S199", "bonds_angstrom": {"O190": 1.476, "O166": 1.561, "Hf69": 3.009}, "bond_angles_degrees": [89.7, 107.8, 116.2], "iao_charge": 1.26}, {"atom": "Hf50", "bonds_angstrom": {"O152": 2.028, "O106": 2.037, "O179": 2.085, "O118": 2.097, "O107": 2.133, "O134": 2.18, "O115": 2.674}, "iao_charge": 1.51, "iao_charge_in_the_clean_stack": 1.5}, {"atom": "O151", "bonds_angstrom": {"Hf85": 2.003, "Hf71": 2.044, "Hf65": 2.17}, "bond_angles_degrees": [100.6, 115.9, 143.0], "iao_charge": -0.71, "iao_charge_in_the_clean_stack": -0.74}, {"atom": "Hf63", "bonds_angstrom": {"O138": 1.952, "O178": 1.96, "O141": 2.015, "O116": 2.128, "O98": 2.174}, "iao_charge": 1.59, "iao_charge_in_the_clean_stack": 1.53}, {"atom": "O190", "bonds_angstrom": {"S199": 1.476, "Hf89": 2.265}, "bond_angles_degrees": [124.1], "iao_charge": -0.72, "iao_charge_in_the_clean_stack": -0.79}, {"atom": "Hf69", "bonds_angstrom": {"O95": 1.948, "O129": 1.971, "O124": 1.991, "O110": 2.093, "O105": 2.219, "S199": 3.009}, "iao_charge": 1.46, "iao_charge_in_the_clean_stack": 1.56}, {"atom": "O166", "bonds_angstrom": {"S199": 1.561, "Hf75": 2.206, "Hf83": 2.311}, "bond_angles_degrees": [112.3, 119.4, 124.8], "iao_charge": -0.77, "iao_charge_in_the_clean_stack": -0.76}, {"atom": "O178", "bonds_angstrom": {"Hf73": 1.952, "Hf63": 1.96}, "bond_angles_degrees": [133.8], "iao_charge": -0.73, "iao_charge_in_the_clean_stack": -0.74}], "new_bonds_angstrom": {"Hf50–O115": 2.67, "Hf52–O143": 2.09, "Hf58–O159": 2.31, "Hf69–O95": 1.95, "Hf69–O105": 2.22, "Hf69–O110": 2.09, "Hf69–S199": 3.01, "Hf73–O137": 2.54, "Hf75–O99": 2.06, "Hf75–O132": 2.06, "Hf93–O130": 2.35, "O166–S199": 1.56, "O190–S199": 1.48}, "broken_bonds_angstrom": {"Hf50–O151": 3.07, "Hf63–O190": 3.31, "Hf69–O166": 3.38, "Hf69–O178": 3.28, "Hf69–O190": 3.89, "Hf73–O141": 3.43, "Hf74–O143": 3.35, "Hf75–O95": 3.35}, "largest_move_of_a_host_atom_angstrom": {"within 5 Å": 1.89, "beyond": 0.7}, "hirshfeld_spins": {"S199": 0.5, "O190": 0.22, "O166": 0.09}, "hyperfine_couplings_MHz": [{"atom": "S199", "isotope": "S-33", "isotropic": 35.3, "principal_values": [-31.5, -25.0, 162.4]}, {"atom": "O190", "isotope": "O-17", "isotropic": -22.3, "principal_values": [-104.2, 18.2, 19.3]}, {"atom": "O166", "isotope": "O-17", "isotropic": -10.3, "principal_values": [-41.4, 4.4, 6.1]}, {"atom": "Hf69", "isotope": "Hf-177", "isotropic": 20.1, "principal_values": [17.7, 18.1, 24.4]}], "localised_orbitals": [{"eV": 0.98, "spin": "down", "filling": 0.0, "share_on_the_near_atoms": 0.94, "largest_shares": {"S199": 0.48, "O190": 0.19, "O166": 0.09}}], "included_correction_for_periodic_images_eV": 1.19}, {"charge": "+4", "net_spin_moment_mu_B": 0, "atoms": [{"atom": "S199", "bonds_angstrom": {"O190": 1.541, "O166": 1.645, "Hf69": 2.736}, "bond_angles_degrees": [91.4, 102.5, 112.8], "iao_charge": 0.9}, {"atom": "Hf50", "bonds_angstrom": {"O152": 2.034, "O106": 2.04, "O179": 2.079, "O118": 2.087, "O107": 2.128, "O134": 2.182, "O115": 2.678}, "iao_charge": 1.51, "iao_charge_in_the_clean_stack": 1.5}, {"atom": "O151", "bonds_angstrom": {"Hf85": 1.998, "Hf71": 2.047, "Hf65": 2.177}, "bond_angles_degrees": [100.2, 116.2, 143.2], "iao_charge": -0.71, "iao_charge_in_the_clean_stack": -0.74}, {"atom": "Hf63", "bonds_angstrom": {"O138": 1.954, "O178": 1.964, "O141": 2.022, "O116": 2.13, "O98": 2.175}, "iao_charge": 1.59, "iao_charge_in_the_clean_stack": 1.53}, {"atom": "O190", "bonds_angstrom": {"S199": 1.541, "Hf89": 2.139}, "bond_angles_degrees": [127.8], "iao_charge": -0.8, "iao_charge_in_the_clean_stack": -0.79}, {"atom": "Hf69", "bonds_angstrom": {"O95": 1.951, "O129": 1.954, "O124": 2.025, "O110": 2.255, "O105": 2.26, "S199": 2.736}, "iao_charge": 1.45, "iao_charge_in_the_clean_stack": 1.56}, {"atom": "O166", "bonds_angstrom": {"S199": 1.645, "Hf75": 2.14, "Hf83": 2.185}, "bond_angles_degrees": [103.7, 126.7, 126.8], "iao_charge": -0.74, "iao_charge_in_the_clean_stack": -0.76}, {"atom": "O178", "bonds_angstrom": {"Hf73": 1.962, "Hf63": 1.964}, "bond_angles_degrees": [132.7], "iao_charge": -0.74, "iao_charge_in_the_clean_stack": -0.74}], "new_bonds_angstrom": {"Hf52–O143": 2.09, "Hf58–O159": 2.33, "Hf69–O95": 1.95, "Hf69–O105": 2.26, "Hf69–O110": 2.26, "Hf69–S199": 2.74, "Hf73–O137": 2.48, "Hf75–O99": 2.11, "Hf75–O132": 2.1, "Hf93–O130": 2.34, "O166–S199": 1.64, "O190–S199": 1.54}, "broken_bonds_angstrom": {"Hf50–O151": 3.08, "Hf63–O190": 3.28, "Hf69–O166": 3.23, "Hf69–O178": 3.09, "Hf69–O190": 3.62, "Hf73–O141": 3.4, "Hf74–O143": 3.26, "Hf75–O95": 3.34}, "largest_move_of_a_host_atom_angstrom": {"within 5 Å": 1.68, "beyond": 0.67}, "localised_orbitals": [{"eV": -0.46, "spin": "both", "filling": 1.0, "share_on_the_near_atoms": 0.59, "largest_shares": {"S199": 0.29, "O190": 0.13, "O166": 0.05}}], "included_correction_for_periodic_images_eV": 0.75}, {"charge": "+2", "net_spin_moment_mu_B": 0, "atoms": [{"atom": "S199", "bonds_angstrom": {"O95": 1.816, "S30": 2.481, "Hf69": 2.533}, "bond_angles_degrees": [59.3, 118.0, 177.1], "iao_charge": -0.04}, {"atom": "S30", "bonds_angstrom": {"Mo1": 2.372, "Mo41": 2.375, "Mo29": 2.375, "S199": 2.481}, "bond_angles_degrees": [84.4, 84.5, 84.9, 113.9, 120.8, 148.5], "iao_charge": -0.12, "iao_charge_in_the_clean_stack": -0.22}, {"atom": "Hf70", "bonds_angstrom": {"O128": 1.898, "O127": 1.925, "O126": 1.979, "O137": 2.217, "O155": 2.471, "S18": 3.026}, "iao_charge": 1.49, "iao_charge_in_the_clean_stack": 1.49}, {"atom": "Hf52", "bonds_angstrom": {"O186": 2.042, "O174": 2.067, "O108": 2.073, "O143": 2.112, "O168": 2.116, "O159": 2.205}, "iao_charge": 1.58, "iao_charge_in_the_clean_stack": 1.61}, {"atom": "O95", "bonds_angstrom": {"S199": 1.816, "Hf77": 2.207, "Hf69": 2.24, "Hf75": 2.335}, "bond_angles_degrees": [76.5, 80.3, 97.5, 103.4, 110.1, 144.2], "iao_charge": -0.73, "iao_charge_in_the_clean_stack": -0.81}, {"atom": "Hf73", "bonds_angstrom": {"O105": 1.99, "O178": 2.008, "O157": 2.031, "O170": 2.045, "O124": 2.105, "O137": 2.706}, "iao_charge": 1.54, "iao_charge_in_the_clean_stack": 1.51}, {"atom": "O141", "bonds_angstrom": {"Hf58": 2.067, "Hf79": 2.111, "Hf63": 2.16}, "bond_angles_degrees": [103.5, 103.6, 151.9], "iao_charge": -0.79, "iao_charge_in_the_clean_stack": -0.83}, {"atom": "Hf74", "bonds_angstrom": {"O99": 1.934, "O139": 1.975, "O144": 2.044, "O162": 2.08, "O98": 2.115}, "iao_charge": 1.56, "iao_charge_in_the_clean_stack": 1.54}], "new_bonds_angstrom": {"S18–Hf70": 3.03, "S30–S199": 2.48, "Hf52–O143": 2.11, "Hf69–O95": 2.24, "Hf69–S199": 2.53, "Hf73–O137": 2.71, "Hf75–O132": 2.34, "Hf89–O166": 2.51, "Hf93–O130": 2.34, "O95–S199": 1.82}, "broken_bonds_angstrom": {"S30–Hf70": 4.89, "Hf52–O95": 3.42, "Hf73–O141": 3.31, "Hf74–O143": 3.65, "Hf79–O169": 2.84}, "largest_move_of_a_host_atom_angstrom": {"within 5 Å": 3.44, "beyond": 3.45}, "included_correction_for_periodic_images_eV": 0.19, "near_atoms_angstrom": {"S199": [-1.42, -0.12, 0.01], "O95": [-0.91, 0.23, 1.72], "O124": [1.59, -1.24, 1.18], "O183": [1.58, 1.56, 1.0], "Hf69": [-0.39, -1.93, 1.45], "S2": [1.15, -0.69, -2.26], "Hf77": [-0.21, 2.3], "S30": [-2.03, -0.7, -2.32], "O139": [-2.38, 2.34, 1.26], "Hf75": [-3.22, 0.48, 1.93], "O178": [0.81, -3.66, 1.18], "O190": [-1.62, -3.54, 1.05], "O166": [-2.88, -1.46, 2.42], "O129": [-0.47, -2.16, 3.41], "S10": [2.74, 2.05, -2.26], "Mo9": [1.15, 1.14, -3.79], "Mo1": [-0.42, -1.61, -3.81], "O168": [-0.01, 2.72, 3.33], "Hf73": [2.64, -3.0, 1.69], "Mo41": [-2.02, 1.15, -3.81], "O143": [-2.54, 1.15, 3.77], "O128": [-4.66, 0.12, 0.64], "O157": [3.85, -1.55, 2.45], "S7": [4.33, -0.7, -2.27], "Hf52": [-0.78, 1.5, 4.89], "O105": [2.18, -3.0, 3.62], "O155": [5.1, 0.45, 0.99], "O127": [-4.67, -2.77, 0.37], "Hf74": [-3.7, 3.79, 1.53], "Mo29": [-3.62, -1.63, -3.83], "Hf63": [-0.35, -5.25, 1.77], "O108": [-1.49, -0.34, 5.53], "S18": [-5.22, -0.72, -2.29], "O137": [5.09, -2.74, 0.57], "O141": [1.51, 5.02, 2.59], "O159": [1.3, 1.88, 5.52], "O99": [-5.2, 2.57, 1.57], "Hf70": [-5.9, -1.31, 0.6], "Hf79": [3.51, 4.39, 2.39], "O98": [-2.39, 5.3, 2.21], "Hf58": [0.98, 4.33, 4.46], "O170": [3.91, -4.59, 1.85], "O174": [-2.05, 3.1, 5.21], "O144": [-3.97, 3.96, 3.55], "O126": [-5.96, -1.78, 2.52], "O162": [-4.05, -5.49, 0.4], "O186": [-0.83, 1.66, 6.92]}}, {"charge": "+1", "net_spin_moment_mu_B": 1, "atoms": [{"atom": "S199", "bonds_angstrom": {"S7": 2.459, "Hf69": 2.534, "Hf75": 2.629, "Hf77": 3.042}, "bond_angles_degrees": [68.4, 80.5, 101.9, 112.2, 119.0, 138.9], "iao_charge": -0.36}, {"atom": "S30", "bonds_angstrom": {"Mo29": 2.383, "Mo41": 2.387, "Mo1": 2.395}, "bond_angles_degrees": [82.8, 82.9, 83.0], "iao_charge": -0.22, "iao_charge_in_the_clean_stack": -0.22}, {"atom": "Hf70", "bonds_angstrom": {"O128": 1.933, "O127": 1.947, "O126": 1.964, "O137": 2.116, "O155": 2.392, "S2": 3.052}, "iao_charge": 1.51, "iao_charge_in_the_clean_stack": 1.49}], "new_bonds_angstrom": {"S2–Hf70": 3.05, "S7–S199": 2.46, "Hf69–S199": 2.53, "Hf75–S199": 2.63, "Hf77–S199": 3.04}, "broken_bonds_angstrom": {"S30–Hf70": 4.07}, "largest_move_of_a_host_atom_angstrom": {"within 5 Å": 2.86, "beyond": 2.88}, "hirshfeld_spins": {"S199": 0.44, "S7": 0.16, "Mo6": 0.15}, "hyperfine_couplings_MHz": [{"atom": "S7", "isotope": "S-33", "isotropic": 249.3, "principal_values": [232.2, 239.9, 275.9]}, {"atom": "S199", "isotope": "S-33", "isotropic": 58.8, "principal_values": [7.8, 8.4, 160.2]}, {"atom": "O95", "isotope": "O-17", "isotropic": -22.1, "principal_values": [-37.1, -14.6, -14.6]}, {"atom": "Mo6", "isotope": "Mo-95", "isotropic": -18.2, "principal_values": [-29.0, -18.1, -7.6]}], "localised_orbitals": [{"spin": "down", "filling": 0.0, "share_on_the_near_atoms": 0.66, "largest_shares": {"S199": 0.36, "S7": 0.13, "Mo6": 0.1}}], "included_correction_for_periodic_images_eV": 0.03}, {"charge": "0", "net_spin_moment_mu_B": 0, "atoms": [{"atom": "S199", "bonds_angstrom": {"Hf69": 2.478, "Hf75": 2.519, "Hf77": 2.802}, "bond_angles_degrees": [72.3, 83.3, 105.4], "iao_charge": -0.57}], "new_bonds_angstrom": {"Hf69–S199": 2.48, "Hf75–S199": 2.52, "Hf77–S199": 2.8}, "largest_move_of_a_host_atom_angstrom": {"within 5 Å": 0.23, "beyond": 0.21}, "localised_orbitals": [{"eV": 0.33, "spin": "both", "filling": 1.0, "share_on_the_near_atoms": 0.54, "largest_shares": {"S199": 0.29, "S2": 0.08, "Mo1": 0.07, "O95": 0.04}}], "included_correction_for_periodic_images_eV": 0.0}], "higher_forms_with_the_passivant": {"charge +6": {"r²SCAN": [{"eV_higher": 1.04, "net_spin_moment_mu_B": 0, "new_bonds_angstrom": {"Hf58–O159": 2.33, "Hf69–O95": 1.95, "Hf69–O105": 2.26, "Hf69–O110": 2.13, "Hf69–S199": 2.92, "Hf73–O137": 2.61, "Hf75–O99": 2.08, "Hf75–O132": 2.08, "Hf93–O130": 2.36, "O166–S199": 1.6, "O190–S199": 1.5}, "broken_bonds_angstrom": {"Hf50–O151": 3.06, "Hf63–O190": 3.25, "Hf69–O166": 3.33, "Hf69–O178": 3.24, "Hf69–O190": 3.81, "Hf73–O141": 3.34, "Hf74–O143": 3.31, "Hf75–O95": 3.34}}]}, "charge +4": {"r²SCAN": [{"eV_higher": 0.53, "net_spin_moment_mu_B": 0, "new_bonds_angstrom": {"Hf58–O159": 2.49, "Hf69–O95": 2.22, "Hf73–O137": 2.43, "Hf75–O99": 2.09, "Hf75–O132": 2.07, "Hf93–O130": 2.34, "O95–S199": 1.63, "O166–S199": 1.66}, "broken_bonds_angstrom": {"Hf52–O95": 3.96, "Hf69–O166": 3.04, "Hf73–O141": 3.45, "Hf74–O143": 3.59, "Hf75–O95": 3.23, "Hf79–O169": 2.9}}, {"eV_higher": 0.71, "net_spin_moment_mu_B": 0, "new_bonds_angstrom": {"Hf69–S199": 2.54, "Hf73–O137": 2.5, "Hf74–O161": 2.67, "Hf75–O99": 2.16, "Hf75–O132": 2.11, "Hf83–O143": 2.2, "Hf89–O166": 2.36, "Hf92–O145": 2.44, "Hf93–O130": 2.46, "O95–S199": 1.61}, "broken_bonds_angstrom": {"S30–Hf70": 3.37, "Hf52–O95": 4.53, "Hf67–O143": 3.31, "Hf73–O141": 3.41, "Hf74–O143": 4.44, "Hf79–O169": 2.94, "Hf92–O174": 3.45}}]}, "charge +2": {"HSE06": [{"eV_higher": 0.03, "net_spin_moment_mu_B": 0, "new_bonds_angstrom": {"S2–Hf70": 3.06, "S7–S199": 2.06, "Hf52–O143": 2.12, "Hf69–O95": 2.16, "Hf69–S199": 2.65, "Hf75–O132": 2.46, "Hf89–O166": 2.52, "Hf93–O130": 2.43}, "broken_bonds_angstrom": {"S30–Hf70": 3.81, "Hf52–O95": 3.36, "Hf73–O141": 3.16, "Hf74–O143": 3.63}}]}, "charge +1": {"r²SCAN": [{"eV_higher": 0.09, "net_spin_moment_mu_B": 1, "new_bonds_angstrom": {"S2–S199": 2.5, "Hf58–O159": 2.57, "Hf69–S199": 2.55, "Hf75–S199": 2.64, "Hf77–S199": 2.91}, "broken_bonds_angstrom": {"Hf74–O143": 3.16}}]}, "charge 0": {"r²SCAN": [{"eV_higher": 0.1, "net_spin_moment_mu_B": 0, "new_bonds_angstrom": {"Hf69–S199": 2.51, "Hf75–S199": 2.56, "Hf77–S199": 2.73}, "broken_bonds_angstrom": {"Hf74–O143": 3.27}}, {"eV_higher": 0.47, "net_spin_moment_mu_B": 0, "new_bonds_angstrom": {"Hf69–O95": 2.11, "Hf69–S199": 2.44, "Hf75–S199": 2.53, "Hf77–S199": 2.8, "Hf92–O145": 2.53}, "broken_bonds_angstrom": {"Hf69–O190": 3.6, "Hf75–O95": 2.85, "Hf92–O174": 3.08}}]}}, "charges_tried_and_not_held_with_the_passivant": {"HSE06": {"+3": "a hole lay in the stack's own filled states, wholly or in part"}, "r²SCAN": {"+3": "a hole lay in the stack's own filled states, wholly or in part"}}, "run_times": ["r²SCAN relaxation in our DFT code, 9 runs (197 to 198 atoms): 98 to 1,259 s each on 16 vCPUs (AMD EPYC).", "search of the defect's forms with the learned potential PET-MAD, 4 runs (197 to 198 atoms): 145 to 400 s each on 16 vCPUs (AMD EPYC, Intel Xeon).", "r²SCAN single point with a search for lower states in our DFT code, 3 runs (197 to 198 atoms): 433 to 791 s each on 16 vCPUs (AMD EPYC).", "r²SCAN rough single points on the proposed forms in our DFT code, 4 runs (197 to 198 atoms): 27 to 178 s each on 16 vCPUs (AMD EPYC, AMD EPYC 9755, Intel Xeon 6975P-C).", "relaxations with a learned potential, and not DFT, 13 runs (197 to 198 atoms): 6 to 27 s each on one shared H100.", "HSE06 relaxation in our DFT code, 3 runs (197 to 198 atoms): 648 to 1,889 s each on 16 vCPUs (AMD EPYC).", "HSE06 single point with a search for lower states in our DFT code, 3 runs (197 to 198 atoms): 58 to 70 s each on one H200.", "HSE06 relaxation in our DFT code, 2 runs (197 atoms): 26 to 103 s each on one H200.", "HISS single point with a search for lower states in our DFT code, 2 runs (197 atoms): 81 to 287 s each on one H200.", "HISS single point with a search for lower states in our DFT code, 7 runs (198 atoms): 73 to 104 s each on one H100.", "TASK single point with a search for lower states in our DFT code, 3 runs (197 to 198 atoms): 451 to 1,059 s each on 16 vCPUs (AMD EPYC).", "r²SCAN relaxation in our DFT code, 42 runs (198 atoms): 14 to 43 s each on one H100.", "r²SCAN single point with a search for lower states in our DFT code, 7 runs (198 atoms): 18 to 37 s each on one H100.", "HSE06 relaxation in our DFT code, 11 runs (198 atoms): 22 to 51 s each on one H100.", "HSE06 single point with a search for lower states in our DFT code, 6 runs (198 atoms): 52 to 67 s each on one H100.", "TASK single point with a search for lower states in our DFT code, 6 runs (198 atoms): 19 to 27 s each on one H100."]}